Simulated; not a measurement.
{"formula": "La8CoRh2Ir", "space_group": "P2/m", "property": "plasma frequency and Fermi velocity", "method": {"name": "r²SCAN", "program": "The DFT code and BoltzTraP2 26.3.1", "known_error": "In our tests on 28 metals, its plasma frequencies missed the measured ones by 13% in the median and were mostly too high, most of all in the magnets Fe and FeSn, at 1.7 and 2.6 times the measured."}, "notes": ["BoltzTraP2 interpolated the bands from 2896 irreducible k-points. The sums over the Fermi surface are at 300 K, without spin–orbit coupling. The plasma frequency is Drude's, unscreened. All electrons are taken to have one mean free path λ, which isn't calculated. Correlations that make electrons heavier are left out.", "The remaining notes are on the crystal's structure and ground state.", "r²SCAN puts the magnetic metals Cr, Fe and Co too low in energy beside many of their compounds, so one that has been made can seem unstable, most of all where that element is among its competing phases."], "structure": {"cell": {"a": 6.774, "b": 8.473, "c": 6.813, "beta": 90.57}, "sites": [["La", "2m", 0.2855, 0, 0.6771], ["La", "2n", 0.2862, 0.5, 0.6733], ["La", "4o", 0.2062, 0.2401, 0.1697], ["Co", "1a", 0, 0, 0], ["Rh", "2l", 0.5, 0.2491, 0.5], ["Ir", "1b", 0, 0.5, 0]], "relaxed_in": "r²SCAN", "starting_structure": "a calculated one from the Alexandria database"}, "values": {"plasma_frequency_eV": 2.54, "rms_fermi_velocity_1e5_m_per_s": 3.13, "resistivity_times_mean_free_path_1e-16_ohm_m2": 25.5, "lowest_plasma_frequency_eV": 2.46, "highest_plasma_frequency_eV": 2.65, "resistivity_times_mean_free_path_along_best_axis_1e-16_ohm_m2": 23.9, "resistivity_times_mean_free_path_along_worst_axis_1e-16_ohm_m2": 27.1}, "ground_state": {"method": "r²SCAN", "program": "dft", "energy_above_hull_meV_per_atom": 51, "magnetic_order": "none"}, "notes_on_the_results": {"notes": ["The plasma frequency is 2.65 eV at 17° from [101], 2.49 along b and 2.46 at 18° from [10−1], with a root mean square of 2.54. On their own k-mesh, these sums have 0.82 states per eV and atom at the Fermi level.", "The resistivity times λ is 23.9 × 10⁻¹⁶ Ω m² at 14° from [101], 25.6 along b and 27.1 at 14° from [10−1], with a harmonic mean of 25.5."]}, "run_times": {"this_property": ["r²SCAN single point with band energies, 11 runs (12 atoms, 108 k-points): from 26 s (bands at 65 k-points) to 1.9 min (bands at 320 k-points) on 16 vCPUs (AMD EPYC), summing to 12 min.", "BoltzTraP2, band interpolation and Boltzmann transport, 5 runs (12 atoms, 9 bands): from 3 s (65 irreducible k-points) to 54 s (2,896 irreducible k-points) on 4 vCPUs (AMD EPYC), summing to 72 s.", "Together these used 3.4 vCPU-hours."]}}